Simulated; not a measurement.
{"formula": "GaAlTe3", "space_group": "Cc", "property": "point defect", "of": {"defect": "Te on Ga's site"}, "method": {"name": "r²SCAN+rVV10 supercell at one k-point, searched from several starting structures in PBEsol, corrected for its size, and set against HSE06's band edges", "program": "VASP 6.6.1, with our DFT code for the band edges and the permittivity, and pydefect 0.10.1 for the correction", "known_error": "This sort of defect wasn't checked systematically, but donors' levels deeper than 0.1 eV were 0.4 eV from measured ones on average, and anion vacancies' 0.6 eV, and localised holes were up to 0.8 eV too deep; formation energies were 0.5 eV off for Schottky and Frenkel pairs, nearly all in halides, and a like calculation of neutral oxygen vacancies was 0.8 eV off."}, "notes": ["Charges from +3 to −3 were calculated, in a supercell of 50 atoms whose images lie 11.7 Å apart. There, at one mean-value k-point, away from Γ, VASP relaxed 31 defect structures with PBEsol, and then, with r²SCAN+rVV10, the best at each charge that the defect held. A relaxation stops, often at its first step in the second functional, once it is predicted to gain under 4 meV more in the first or 8 meV in the second, and that gain is counted. One that runs out of steps may have up to 50 meV left. The size correction (after Kumagai and Oba) uses a static permittivity of 10.7 to 13.4 by axis.", "The remaining notes are on the crystal's structure and ground state.", "Without spin–orbit coupling, a narrow gap in r²SCAN+rVV10 of a compound of Sb, Te, Hg or Tl can be too wide as well as too narrow.", "With spin–orbit coupling a gap in r²SCAN+rVV10 is usually too narrow, so it needn't be nearer the real one than the gap without."], "caution": "Some of these results are doubtful; see the notes after them.", "values": {"host_band_gap_eV": 1.4, "stable_charges": [1, 0, -1, -2, -3], "transition_levels": [{"charges": "+1/0", "above_valence_band_eV": null, "below_conduction_band_eV": null}, {"charges": "0/-1", "above_valence_band_eV": 0.61, "below_conduction_band_eV": 0.79, "kind": "hole localised at the defect"}, {"charges": "-1/-2", "above_valence_band_eV": 1.25, "below_conduction_band_eV": 0.15}, {"charges": "-2/-3", "above_valence_band_eV": 1.38, "below_conduction_band_eV": 0.02}], "formation_energy_with_fermi_level_at_valence_band_top_eV": {"+3": 0.98, "+1": 0.95, "0": 1.36, "-1": 1.97, "-2": 3.22, "-3": 4.6}, "formation_energy_with_fermi_level_in_mid_gap_eV": 1.27, "growth_for_these_energies": {"favours_the_defect": "most", "chemical_potentials_from_elements_at_0_K_eV": {"Te": -0.05, "Ga": -0.88}, "in_equilibrium_with": ["solid Ga₂Te₃ from the Materials Project", "solid Ga₂Te₅ from the Materials Project"]}, "opposite_growth": {"chemical_potentials_from_elements_at_0_K_eV": {"Te": -0.19, "Ga": -0.67}, "in_equilibrium_with": ["solid Ga₂Te₃ from the Materials Project", "solid Ga₇Te₁₀ from the Materials Project"], "adds_to_formation_energy_eV": 0.35}, "unpaired_electrons": {"+1": 0, "0": 1, "-1": 0, "-2": 1, "-3": 0}, "capture_of_a_carrier": {"charge_before": 0, "captures": "electron", "zero_phonon_line_eV": 0.79, "relaxation_energy_eV": 0.36, "mean_phonon_energy_meV": 19, "huang_rhys_factor": 18.7, "classical_barrier_to_nonradiative_capture_eV": 0.13, "emission_peak_if_radiative_eV": 0.43, "emission_width_at_300_K_eV": 0.33}}, "structure": {"cell": {"a": 7.243, "b": 12.686, "c": 7.218, "beta": 108.55}, "sites": [["Ga", "4a", 0, 0.2505, 0], ["Al", "4a", 0.0284, 0.0866, 0.5042], ["Te", "4a", 0.3623, 0.4225, 0.6183], ["Te", "4a", 0.3894, 0.2375, 0.1119], ["Te", "4a", 0.3994, 0.083, 0.6456]], "relaxed_in": "r²SCAN+rVV10", "starting_structure": "a calculated one, made by putting other elements into a structure from the Materials Project or the Crystallography Open Database and relaxing it with the learned potential PET-OMat"}, "ground_state": {"method": "r²SCAN+rVV10", "program": "our DFT code", "energy_above_hull_meV_per_atom": 2, "magnetic_order": "none"}, "notes_on_the_results": {"notes": ["Aligned by the mean electrostatic potential, HSE06's valence-band top lies 0.23 eV below r²SCAN+rVV10's, and its conduction-band bottom 0.19 eV above r²SCAN+rVV10's, whose gap is 0.98 eV with the supercell's settings. These values leave out spin–orbit coupling, which narrows the ground state's gap by 0.15 eV. Unless it is said below, a deep level stays put while those edges move, so its depth changes by that edge's shift.", "The level (+1/0) isn't settled, since if the localised hole comes out too deep, it comes out too near the valence band. The crossing (+1/−1) doesn't depend on that, and lies 0.51 eV above the valence-band top. At the level (0/−1) the hole is localised on a pair of Te that were 3.79 Å apart. Its energy is taken from the orbital that it empties, in the distorted cell with that orbital filled, since r²SCAN would spread it out, and moves with the valence-band top from r²SCAN to HSE06.", "At a charge of +1, it has 4 Te at 2.84 to 3.20 Å, where Ga had 4 Te at 2.57 to 2.68 Å, and lies 0.3 Å off the site, and two Te have formed a bond of 3.14 Å. At a charge of −1, it has 3 Te at 2.80 to 3.09 Å and 1 Al at 3.02 Å, where Ga had 4 Te at 2.57 to 2.68 Å (of which 1 Te is now 3.79 Å away), and lies 1.0 Å off the site, and one Te atom has moved 0.8 Å away from the defect's site, and two Te have formed a bond of 3.27 Å. At a charge of −2, with one unpaired electron and 74% of the atoms' spin on three Te, it has 1 Al at 2.76 Å and 2 Te at 2.78 to 3.04 Å, where Ga had 4 Te at 2.57 to 2.68 Å (of which 2 Te are now 3.39 to 3.79 Å away), and lies 1.4 Å off the site, and one Te atom has moved 1.1 Å away from the defect's site, and two Te have formed a bond of 3.12 Å. At a charge of −3, it has 1 Al at 2.71 Å and 2 Te at 2.82 to 3.01 Å, where Ga had 4 Te at 2.57 to 2.68 Å (of which 2 Te are now 3.71 to 3.81 Å away), and lies 1.5 Å off the site, and one Te atom has moved 1.1 Å away from the defect's site, and two Te have formed a bond of 3.09 Å. At a charge of 0 the defect has the localised hole. It is shared by two Te, which close from 3.79 to 3.42 Å and hold 38% and 35% of its orbital.", "At a charge of +3 it or the atoms near it can rearrange, but the best such structure that was found misses being stable by 0.02 eV where it comes nearest: it has 4 Te at 2.81 to 3.32 Å, where Ga had 4 Te at 2.57 to 2.68 Å, and one Te atom has moved 0.8 Å away from the defect's site, and two Te have formed a bond of 2.88 Å.", "These energies put the crystal 2 meV per atom above its competing phases of other formulas, which is within the functional's error, so it is taken as level with them, which narrows the chemical potentials' range or fixes them.", "At a charge of 0 the defect can capture an electron from the conduction-band bottom, which frees 0.79 eV. The atoms then move, by 6.5 amu^½ Å in mass-weighted distance, and give 0.36 eV to phonons, so the emission peaks at 0.43 eV. Of that relaxation, 0.04 eV is the correction for the cell's size, mostly for the ions' polarisation beyond it. The motion and its forces are only those within the cell. By the forces that set off that motion, the phonons' mean energy is 19 meV, and so the Huang–Rhys factor is 19. That makes the band 0.20 eV wide at half its height in the cold, and 0.33 eV at 300 K. The two states' parabolas cross 0.13 eV up, which is the classical barrier to capture without light. Any error in HSE06's gap passes into these energies. Stiff modes rule the phonons' mean energy, so the Huang–Rhys factor is a lower bound. In our tests in GaN, this method's emission peaks were 0.15 to 0.9 eV too low.", "That near the conduction-band bottom, and at so high a charge, (−1/−2) and (−2/−3) may not lie in the gap at all, given the error of the correction for the cell's size.", "These numbers aren't settled, and are only for information. With the Fermi level at the valence-band top, the formation energy came out at 1.17 eV at a charge of +2. Counted from the valence-band top, the runs put the level (+1/0) at 0.40 eV.", "The level (−1/−2) lies inside r²SCAN's own conduction band, and would leave the gap if it moved with that edge to HSE06's. The level (−2/−3) lies inside r²SCAN's own conduction band, and would leave the gap if it moved with that edge to HSE06's. The charges 0 and −2 are stable by 0.10 eV at most, which is within this method's error, so they may not all be stable. Only the nearest neighbours are listed, so longer bonds may be left out."]}, "run_times": {"this_property": ["Our DFT code, r²SCAN single point, 2 runs (10 atoms): 13 s (36 k-points) and 28 s (5×5×5 k-mesh) on 4 vCPUs.", "Our DFT code, r²SCAN single point with band energies (10 atoms, 36 k-points, bands at 79 k-points): 13 s on 16 vCPUs (AMD EPYC).", "Our DFT code, r²SCAN single point with band energies, 3 runs (10 atoms, 36 k-points): from 18 s (bands at 10 k-points) to 29 s (bands at 45 k-points) on 4 vCPUs (AMD EPYC), summing to 69 s.", "Our DFT code, HSE06 single point with band energies (10 atoms, 60 k-points, bands at 4 k-points): 3.8 min on 16 vCPUs (Intel Xeon).", "Our DFT code, r²SCAN single point with band energies (10 atoms, 4×4×4 k-mesh, bands at 4 k-points): 19 s on 4 vCPUs (Intel Xeon).", "Our DFT code, r²SCAN DFPT Γ-point phonons, permittivity and Born charges with their ground state (10 atoms, 80 k-points, 7×7×7 k-mesh for the density and further k-points of its own for the field's response): 6.0 min on 16 vCPUs (Intel Xeon).", "pydefect, finite-size charge corrections, 38 runs: 1 to 3 s each on 4 vCPUs, summing to 82 s.", "Its runs, timed or not, include those on the perfect crystal, and any on an element, but not those behind its hull of competing phases."]}}